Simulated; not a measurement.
{"title": "BH₃(g) → BH₂* + H*, at two bonded surface atoms (bare Si and bare Ge) on otherwise H-covered Si(110)", "sort": "dissociative adsorption", "process": "epitaxy on Si from the vapour, or its doping, pretreatment or contamination", "equation": "BH₃(g) → BH₂* + H*", "surface": "H-covered Si(110): unreconstructed. Each dangling bond bears H, except at the reacting site. The site is two bonded surface atoms (Si and Ge), which are bare. What it costs to uncover a site isn't counted. In the equation, * marks a group on the surface.", "molecules": ["borane"], "series": [{"series": "dissociative adsorption, as the site's atoms change (reaction: BH₃(g) → BH₂* + H*; crystal: Si; face: (110); cover of the other sites: H; site: two bonded surface atoms)", "what_changes": "the site's atoms", "here": "at two bonded surface atoms (bare Si and bare Ge)"}, {"series": "dissociative adsorption, as the face changes (reaction: BH₃(g) → BH₂* + H*; crystal: Si; cover of the other sites: H; site's atoms: Si and Ge)", "what_changes": "the face", "here": "(110), at two bonded surface atoms (bare Si and bare Ge)"}, {"series": "dissociative adsorption, as the reaction changes (crystal: Si; face: (110); cover of the other sites: H; at two bonded surface atoms (bare Si and bare Ge))", "what_changes": "the reaction", "here": "BH₃(g) → BH₂* + H*"}], "method": {"slab": "The slab has 5 atomic layers, and was built at the bulk's r²SCAN+rVV10 lattice constants. Its lowest layer is held, as is the underside's ending of H. The top's reconstruction and cover were chosen, and weren't tested against others. For this record DFT relaxed all but the 24 held atoms of the slab's 82 (GeSi₅₉H₂₂), in a periodic cell of 11.53 by 10.87 Å at 90° (1.25 nm²) that is 25 Å high.", "dft": "Plane-wave PAW DFT in our DFT code, with a cutoff of 510 eV (around which the plane waves fade out), a 2×2 mesh of k-points shifted from Γ by 0.5 and 0.5 of a step, Gaussian smearing of 0.02 eV and a dipole correction. Each gas is one molecule in a box, at the same cutoff. Structures were converged on r²SCAN+rVV10's own forces, to 0.03 eV/Å unless a doubt says otherwise, by our optimiser, in which a learned potential only chooses the next point. Each energy is then a single point with a search for lower electronic states, magnetic ones included. The values in HSE06-D3(BJ), rev-vdW-DF2 and RPBE are such single points on r²SCAN+rVV10's structures, and not those methods' own minima or saddles. RPBE has no dispersion term, so can put a state that dispersion binds, as it does a large adsorbed molecule, far too high.", "search": "Paths were searched with the potential PET-MAD (PET-MAD-S 1.6, learned from r²SCAN without spin), with D3(BJ) added. From 2 choices of reacting atoms it relaxed 100 poses with the bonds half made, tried to climb from 12 of them to saddles, and drove the bonds from 10 other starts, and found 11 paths, repeats included. The choices were of these sorts: BH₂ goes to the Si atom and H to the Ge atom; BH₂ goes to the Ge atom and H to the Si atom. 3 of the lowest paths were then tried in DFT. The record gives one that runs downhill from the gas if there is one, and otherwise the lowest, preferring those without side reactions. Each saddle has a negative curvature in DFT, and was followed down on both sides. A lower path, or another reaction altogether, may exist. Any barrier between the gas and the path's start wasn't searched for in DFT.", "clusters": "A value “on a cluster” is the slab's in HSE06-D3(BJ), plus the named method's less HSE06-D3(BJ)'s on H15BGeSi5, which is cut from each structure around the reacting atoms, with H on its 10 cut bonds. A gas is its own cluster. Those runs are our DFT code's, all-electron and scalar-relativistic, with the functionals in x2c-TZVPPall with added diffuse functions, and with no counterpoise correction. CCSD(T) is on restricted Hartree–Fock orbitals, with a frozen core and frozen natural orbitals, in x2c-TZVPPall, and MP2 adds the step to x2c-QZVPPall with diffuse functions, without extrapolating. Whatever the cluster leaves out, such as most of a molecule's binding by dispersion, stays the hybrid's. As a test of the cut, the change from r²SCAN+rVV10 to HSE06-D3(BJ) in the reaction energy differs by 0.02 eV between cluster and slab, or 1% of that value.", "zero_point_terms": "They are harmonic, from the vibrations of 12 atoms at and around the reacting bonds, with all the others held. Each is for r²SCAN+rVV10's own states, and needn't suit a method whose value is between others.", "warnings": "The optimiser's points go through the program's interface for dynamics, which can warn of a trajectory's energy whenever the search jumps to an unrelated structure. A real change of electronic state at a given structure shows against its single point, and is then listed as a doubt."}, "known_errors": ["This sort of step missed our check against measurements. Against 3 measured activation energies of hydrides' and HCl's sticking on Si(001) and Ge(001), with zero-point terms added and the lowest of our mechanisms for each, r²SCAN+rVV10 was off by 0.33 eV on average (98% of their mean size), and too low in each. On the same structures the error was 0.26 eV (77%) in HSE06-D3(BJ), 0.21 eV (62%) in rev-vdW-DF2, 0.19 eV (57%) in RPBE. An apparent activation energy of sticking is only a rough measure of the saddle's energy from the gas.", "In 94 random steps of this kind, a second search with two to four times the tries found a path more than 0.1 eV lower, or one with no barrier, in 6, where barriers averaged 1.0 eV. Six slower ones hadn't ended, and neither search can find a mechanism that wasn't among its routes.", "On our structures, mostly of non-metals, VASP's single points repeated 133 of r²SCAN+rVV10's barriers to 0.008 eV on average (1% of their mean size), and 159 reaction energies to 0.012 eV (1%). A finer k-mesh moved such values by under 0.01 eV on average (under 1%), and by 0.17 eV at most.", "Energies are electronic ones, extrapolated to no smearing, with no zero-point, thermal or entropy terms and no spin–orbit coupling. They hold for this slab and coverage, and the slab's size wasn't varied for this case."], "reacting_bonds": {"site_and_mechanism": "BH₂ goes to the Ge atom and H to the Si atom", "bonds_to_form": ["B83–Ge2", "H84–Si5"], "bonds_to_break": ["B83–H84"]}, "outcome": "One saddle was found on the path.", "values": [{"quantity": "barrier", "definition": "The energy of the saddle less that of the path's start.", "eV": {"r²SCAN+rVV10": 0.07, "CCSD(T) on a cluster": 0.01, "HSE06-D3(BJ)": 0.06, "rev-vdW-DF2": 0.09, "RPBE": 0.1, "ωB97M-V on a cluster": 0.01}, "agreement": "The slab's 3 methods with dispersion span 0.03 eV.", "zero_point_term_to_add_eV": {"r²SCAN+rVV10": -0.05}}, {"quantity": "saddle's energy from the gas", "definition": "The energy of the saddle less that of the reactants apart. It's negative where the saddle lies below the gas's level.", "eV": {"r²SCAN+rVV10": -1.57, "CCSD(T) on a cluster": -1.44, "HSE06-D3(BJ)": -1.55, "rev-vdW-DF2": -1.29, "RPBE": -0.93, "ωB97M-V on a cluster": -1.44}, "agreement": "The slab's 3 methods with dispersion agree on the sign, and span 0.28 eV, or 18% of r²SCAN+rVV10's value. RPBE, without dispersion, has the same sign as r²SCAN+rVV10.", "zero_point_term_to_add_eV": {"r²SCAN+rVV10": 0.07}}, {"quantity": "reverse barrier", "definition": "The energy of the saddle less that of the path's end.", "eV": {"r²SCAN+rVV10": 0.31, "CCSD(T) on a cluster": 0.44, "HSE06-D3(BJ)": 0.32, "rev-vdW-DF2": 0.32, "RPBE": 0.3, "ωB97M-V on a cluster": 0.42}, "agreement": "The slab's 3 methods with dispersion span 0.01 eV, or 3% of r²SCAN+rVV10's value.", "zero_point_term_to_add_eV": {"r²SCAN+rVV10": 0.0}}, {"quantity": "adsorption energy", "definition": "The energy of the path's start less that of the reactants apart. It's negative where the gas binds. In that state Ge2–B83 formed already, though none of the step's bonds has parted. Only places near the reacting sites were searched.", "eV": {"r²SCAN+rVV10": -1.64, "CCSD(T) on a cluster": -1.45, "HSE06-D3(BJ)": -1.62, "rev-vdW-DF2": -1.38, "RPBE": -1.03, "ωB97M-V on a cluster": -1.45}, "agreement": "The slab's 3 methods with dispersion agree on the sign, and span 0.26 eV, or 16% of r²SCAN+rVV10's value. RPBE, without dispersion, has the same sign as r²SCAN+rVV10.", "zero_point_term_to_add_eV": {"r²SCAN+rVV10": 0.12}}, {"quantity": "reaction energy", "definition": "The energy of the path's end less that of the reactants apart. It's negative where the step releases energy. The product is the minimum in which this path ends, and may not be the lowest.", "eV": {"r²SCAN+rVV10": -1.89, "CCSD(T) on a cluster": -1.87, "HSE06-D3(BJ)": -1.88, "rev-vdW-DF2": -1.61, "RPBE": -1.23, "ωB97M-V on a cluster": -1.86}, "agreement": "The slab's 3 methods with dispersion agree on the sign, and span 0.28 eV, or 15% of r²SCAN+rVV10's value. RPBE, without dispersion, has the same sign as r²SCAN+rVV10.", "zero_point_term_to_add_eV": {"r²SCAN+rVV10": 0.07}}], "rate_constants": {"about": "log₁₀ of rates in s⁻¹ over one saddle at one site, by harmonic transition-state theory. Each takes its method's energies, and r²SCAN+rVV10's quantum vibrations of the atoms that the zero-point terms cover, with those under 50 cm⁻¹ raised to that. The spread is that of the methods with dispersion. It isn't the whole error, since tunnelling, other paths, anharmonic motion and the other atoms' entropy are left out. None is given where a barrier is too low for the theory, or from a molecule that the method binds by under 3kT. They haven't been checked against measurements, and aren't rates of growth or etching.", "tables": [{"of": "Backwards from the path's end over the saddle.", "rates": [{"celsius": 400, "log10_per_second": {"r²SCAN+rVV10": 9.9, "CCSD(T) on a cluster": 9.0, "HSE06-D3(BJ)": 9.8, "rev-vdW-DF2": 9.8, "RPBE": 10.0, "ωB97M-V on a cluster": 9.1}, "spread_in_decades": 0.9}, {"celsius": 600, "log10_per_second": {"r²SCAN+rVV10": 10.4, "CCSD(T) on a cluster": 9.7, "HSE06-D3(BJ)": 10.4, "rev-vdW-DF2": 10.4, "RPBE": 10.5, "ωB97M-V on a cluster": 9.8}, "spread_in_decades": 0.7}, {"celsius": 800, "log10_per_second": {"r²SCAN+rVV10": 10.8, "CCSD(T) on a cluster": 10.2, "HSE06-D3(BJ)": 10.7, "rev-vdW-DF2": 10.7, "RPBE": 10.8, "ωB97M-V on a cluster": 10.3}, "spread_in_decades": 0.6}, {"celsius": 1000, "log10_per_second": {"r²SCAN+rVV10": 11.0, "CCSD(T) on a cluster": 10.5, "HSE06-D3(BJ)": 10.9, "rev-vdW-DF2": 11.0, "RPBE": 11.0, "ωB97M-V on a cluster": 10.6}, "spread_in_decades": 0.5}]}]}, "states": {"about": "All of these are r²SCAN+rVV10's, unless a key names another method. An atom's number is its place in the cell, and a bonded neighbour is any atom within about 1.3 times the sum of the covalent radii, which at a saddle can be a mere contact. Energies count from the surface before the step, with any arriving gas far away. An imaginary wavenumber is from DFT's curvature along a direction that the optimiser's model gave, so its size is a lower limit. Stiff vibrations are the harmonic ones above 1300 cm⁻¹, of the atoms around the reacting bonds alone. Bader's charges are left out where their basins were doubtful, and on a slab with covalent bonds between like atoms, where their signs can mislead. Löwdin's are on another scale, and are too positive by the electrons that their orbitals miss, as their mean shows. A slab's gap and edges are those of the whole thin slab at its k-points, surface states and underside included, so they aren't the material's own. Those points omit Γ, so they can overstate even the slab's gap, and serve only to compare states. Where a molecule has no bound empty level, its LUMO is a state of its box. The dipole is the whole cell's, and is positive where its positive end is on top.", "in_order": [{"state": "the surface before the step", "is": "a minimum", "stiff_vibrations_per_cm": [2132, 2157], "bonded_neighbours_Å": {"Ge2": "Si5 2.35, Si4 2.44, Si14 2.51", "Si5": "Si17 2.33, Si3 2.33, Ge2 2.35"}, "loewdin_charges_e": {"Ge2": -0.17, "Si5": 0.23, "mean of all atoms": 0.04}, "gap_eV": {"r²SCAN+rVV10": 1.13, "HSE06-D3(BJ)": 1.54}, "band_edges_from_the_vacuum_eV": {"r²SCAN+rVV10": {"highest_filled": -5.25, "lowest_empty": -4.12}, "HSE06-D3(BJ)": {"highest_filled": -5.45, "lowest_empty": -3.91}}, "dipole_e_Å": -0.06}, {"state": "the arriving gas", "is": "a molecule of BH₃", "lengths_Å": {"B83–H84": 1.19}, "stiff_vibrations_per_cm": [2560, 2691, 2692], "bonded_neighbours_Å": {"B83": "H85 1.19, H86 1.19, H84 1.19", "H84": "B83 1.19"}, "loewdin_charges_e": {"B83": 0.02, "H84": 0.06, "mean of all atoms": 0.05}, "homo_lumo_gap_eV": {"r²SCAN+rVV10": 6.27, "HSE06-D3(BJ)": 7.17}}, {"state": "the path's start", "is": "a minimum", "energy_eV": -1.64, "lengths_Å": {"B83–Ge2": 2.14, "H84–Si5": 1.63, "B83–H84": 1.39}, "stiff_vibrations_per_cm": [1392, 1658, 2155, 2170, 2561, 2669], "bonded_neighbours_Å": {"Ge2": "B83 2.14, Si4 2.38, Si14 2.40, Si5 2.41", "Si5": "H84 1.63, B83 2.21, Si17 2.33, Si3 2.33, Ge2 2.41", "B83": "H86 1.19, H85 1.19, H84 1.39, Ge2 2.14, Si5 2.21", "H84": "B83 1.39, Si5 1.63"}, "loewdin_charges_e": {"Ge2": -0.01, "Si5": 0.31, "B83": -0.41, "H84": 0.1, "mean of all atoms": 0.04}, "gap_eV": {"r²SCAN+rVV10": 1.89, "HSE06-D3(BJ)": 2.3}, "dipole_e_Å": -0.12, "other_bonds_since_the_reactants": "Si5–B83 formed"}, {"state": "the saddle", "is": "a saddle", "energy_eV": -1.57, "lengths_Å": {"B83–Ge2": 2.05, "H84–Si5": 1.54, "B83–H84": 1.8}, "angles_deg": {"H84–B83–Ge2": 102, "B83–H84–Si5": 89}, "imaginary_wavenumber_per_cm": 386, "stiff_vibrations_per_cm": [1950, 2157, 2167, 2575, 2692], "bonded_neighbours_Å": {"Ge2": "B83 2.05, Si4 2.37, Si14 2.38, Si5 2.43", "Si5": "H84 1.54, Si3 2.33, Si17 2.34, B83 2.36, Ge2 2.43", "B83": "H86 1.19, H85 1.19, Ge2 2.05, Si5 2.36", "H84": "Si5 1.54"}, "loewdin_charges_e": {"Ge2": 0.01, "Si5": 0.22, "B83": -0.3, "H84": 0.03, "mean of all atoms": 0.04}, "gap_eV": {"r²SCAN+rVV10": 1.96, "HSE06-D3(BJ)": 2.39}, "dipole_e_Å": -0.09}, {"state": "the path's end", "is": "a minimum", "energy_eV": -1.89, "lengths_Å": {"B83–Ge2": 2.05, "H84–Si5": 1.49, "B83–H84": 4.0}, "stiff_vibrations_per_cm": [2145, 2146, 2150, 2586, 2687], "bonded_neighbours_Å": {"Ge2": "B83 2.05, Si4 2.38, Si5 2.39, Si14 2.40", "Si5": "H84 1.49, Si3 2.34, Si17 2.36, Ge2 2.39", "B83": "H86 1.19, H85 1.19, Ge2 2.05", "H84": "Si5 1.49"}, "loewdin_charges_e": {"Ge2": 0.02, "Si5": 0.18, "B83": -0.12, "H84": -0.05, "mean of all atoms": 0.04}, "gap_eV": {"r²SCAN+rVV10": 1.89, "HSE06-D3(BJ)": 2.35}, "dipole_e_Å": -0.01}]}, "structures": {"about": "Positions in Å of the reacting groups and the atoms that hold them, with the vacuum along +z. The slab is periodic in its plane, so two bonded atoms may be printed a cell apart. The minima and saddles are r²SCAN+rVV10's.", "the path's start": "Ge2 3.71 1.23 15.08; Si3 7.69 1.30 14.79; Si4 1.89 2.75 14.84; Si5 5.70 2.51 14.64; Si14 3.88 -0.03 13.04; Si17 5.74 4.15 12.98; B83 4.87 2.10 16.65; H84 5.65 3.14 16.14; H85 4.08 2.79 17.22; H86 5.66 1.42 17.22", "the saddle": "Ge2 3.74 1.29 14.97; Si3 7.71 1.32 14.81; Si4 1.89 2.76 14.83; Si5 5.76 2.61 14.77; Si14 3.87 -0.05 13.01; Si17 5.75 4.13 12.99; B83 4.71 1.78 16.71; H84 5.70 3.20 16.19; H85 4.06 2.54 17.35; H86 5.62 1.16 17.15", "the path's end": "Ge2 3.79 1.33 14.97; Si3 7.69 1.36 14.88; Si4 1.89 2.75 14.86; Si5 5.76 2.69 14.90; Si14 3.85 -0.01 12.98; Si17 5.76 4.06 12.98; B83 3.63 0.25 16.70; H84 5.78 3.57 16.10; H85 2.64 0.39 17.35; H86 4.51 -0.44 17.10"}, "run_times": ["relaxations with the learned potential PET-MAD and D3(BJ) (82 atoms): 34 s on 8 vCPUs (AMD EPYC).", "r²SCAN+rVV10 relaxation in our DFT code, with the learned potential PET-MAD choosing the steps, 6 runs (82 to 86 atoms): 38 to 76 s each on 16 vCPUs (AMD EPYC).", "r²SCAN+rVV10 single point in our DFT code, with a search for lower electronic states, 9 runs (82 to 86 atoms): 67 to 133 s each on 16 vCPUs (AMD EPYC, Intel Xeon).", "search for the step's paths with the learned potential PET-MAD and D3(BJ) (86 atoms): 2,012 s on 16 vCPUs (AMD EPYC).", "r²SCAN+rVV10 relaxation of a molecule in our DFT code, with the learned potential PET-MAD choosing the steps (4 atoms): 18 s on 8 vCPUs (AMD EPYC).", "r²SCAN+rVV10 single point of a molecule in our DFT code, with a search for lower electronic states (4 atoms): 20 s on 8 vCPUs (AMD EPYC).", "r²SCAN+rVV10 search for saddles and their ends in our DFT code, with the learned potential PET-MAD choosing the steps (86 atoms): 823 s on 16 vCPUs (Intel Xeon).", "rev-vdW-DF2 single point of a molecule in our DFT code, with a search for lower electronic states (4 atoms): 9 s on 8 vCPUs (AMD EPYC).", "RPBE single point of a molecule in our DFT code, with a search for lower electronic states (4 atoms): 6 s on 8 vCPUs (AMD EPYC).", "HSE06-D3(BJ) single point of a molecule in our DFT code, with a search for lower electronic states (4 atoms): 12 s on 8 vCPUs (AMD EPYC).", "rev-vdW-DF2 single point in our DFT code, with a search for lower electronic states (82 atoms): 154 s on 16 vCPUs (Intel Xeon).", "RPBE single point in our DFT code, with a search for lower electronic states (82 atoms): 38 s on 16 vCPUs (AMD EPYC).", "HSE06-D3(BJ) single point in our DFT code, with a search for lower electronic states (82 atoms): 13 s on one H200.", "rev-vdW-DF2 single points on 3 structures in our DFT code, with a search for lower electronic states (86 atoms): 143 s on 16 vCPUs (AMD EPYC).", "RPBE single points on 3 structures in our DFT code, with a search for lower electronic states (86 atoms): 140 s on 16 vCPUs (AMD EPYC).", "HSE06-D3(BJ) single points on 3 structures in our DFT code, with a search for lower electronic states (86 atoms): 49 s on one H200.", "r²SCAN+rVV10 force constants by finite differences in our DFT code, 4 runs (82 to 86 atoms): 340 to 684 s each on 16 vCPUs (AMD EPYC).", "r²SCAN+rVV10 force constants by finite differences in our DFT code (4 atoms): 39 s on 8 vCPUs (AMD EPYC).", "single points of a molecule or a capped cluster in HSE06-D3(BJ), ωB97M-V, r²SCAN+rVV10, in a triple-zeta basis, in our DFT code, 5 runs (4 to 22 atoms): 3 to 46 s each on 8 vCPUs (AMD EPYC, Intel Xeon).", "CCSD(T) of a molecule or a capped cluster in a triple-zeta basis, with MP2 in a quadruple-zeta one, in our DFT code, 4 runs (18 to 22 atoms): 78 to 184 s each on 16 vCPUs (AMD EPYC, Intel Xeon).", "CCSD(T) of a molecule or a capped cluster in a triple-zeta basis, with MP2 in a quadruple-zeta one, in our DFT code (4 atoms): 4 s on 8 vCPUs (AMD EPYC)."]}